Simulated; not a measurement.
{"formula": "K3Sc3TcO8", "space_group": "R-3m", "property": "refractive index and optical absorption", "method": {"name": "r²SCAN by independent particles, moved to HSE06's gap, without excitons, local fields, phonons or spin–orbit coupling", "program": "dft", "known_error": "We have no test on magnets, and in our tests on 54 other crystals with direct gaps over 1.2 eV, it missed the refractive index measured below the gap by 3% on average."}, "notes": ["In a magnet one shift for all transitions is crude, and those within an ion's own shell, which colour many such crystals, are missing.", "The onsets share the error of HSE06's gap. In our one test on a magnet of a 4d or 5d metal HSE06's gap was about 2 eV wider than the measured one, and in 44 magnetic insulators of 3d metals it missed by 0.7 eV on average.", "The remaining notes are on the crystal's structure and ground state.", "r²SCAN can choose the wrong magnetic order, or give one to a crystal that really has none."], "caution": "Some of these results are doubtful; see the notes after them.", "values": {"refractive_index_at_long_wavelengths": 1.89, "electronic_permittivity": 3.56, "refractive_index_at_589_nm": 1.92, "refractive_index_at_589_nm_by_polarisation": {"across c": 1.97, "along c": 1.82}, "birefringence_at_long_wavelengths": 0.139, "birefringence_at_589_nm": 0.156, "abbe_number": 32, "onset_of_direct_absorption_at_1_per_μm_eV": 3.68, "onset_above_band_gap_eV": 0.32, "onset_of_direct_absorption_at_10_per_μm_eV": 3.89, "direct_absorption_at_589_nm_per_μm": 0, "efficiency_of_an_ideal_solar_cell_0.5_μm_thick_by_direct_absorption_percent": 0.6}, "structure": {"cell": {"a": 6.327, "c": 18.515}, "sites": [["K", "9d", 0.5, 0, 0.5], ["Sc", "9e", 0.5, 0, 0], ["Tc", "3a", 0, 0, 0], ["O", "6c", 0, 0, 0.2757], ["O", "18h", 0.1606, 0.8394, 0.057]], "relaxed_in": "r²SCAN", "starting_structure": "a calculated one from the Alexandria database"}, "ground_state": {"method": "r²SCAN", "program": "dft", "energy_above_hull_meV_per_atom": 0, "magnetic_order": "antiferromagnetic"}, "notes_on_the_results": {"notes": ["Every transition is moved up by 1.39 eV, which makes the least direct gap 3.56 eV, as in HSE06. The band gap in HSE06 is 3.36 eV, and without phonons nothing is absorbed between the two.", "The transition across r²SCAN's least direct gap is forbidden or nearly so: its Kane energy 2|p|²/m is under 0.01 eV. No transition at that point up to 3.0 eV higher has a mean Kane energy of 1 eV.", "Some polarisation reaches 1 per μm at 3.66 eV, and at 3.81 eV all of them do, a spread of 0.15 eV. By axis, it is first reached at 3.67 eV across c and 3.81 eV along c.", "Up to 11 eV, the mean ε₂, smoothed by 0.1 eV, has peaks of 0.58 at 3.9 eV, 4.3 at 7.9 eV and 6.0 at 10.5 eV.", "The order of its spins splits polarisations that the given structure makes alike, so the spread of the onsets is unsure, and the birefringence may owe something to that order.", "The remaining notes are on the crystal's structure and ground state.", "Without a U, the gap in r²SCAN of a compound with moments on an open d shell can be several times too narrow."]}, "run_times": {"this_property": ["HSE06 single point with band energies (30 atoms, 18 k-points, bands at 8 k-points, spin-polarised): 99 s on 16 vCPUs (Intel Xeon).", "r²SCAN single point with independent-particle optics (30 atoms, 100 k-points, 254 bands, k·p interpolation between the k-points, spin-polarised): 1.8 min on 16 vCPUs (AMD EPYC).", "r²SCAN single point with independent-particle optics (30 atoms, 100 k-points, 1 k-point for the optics, 83 empty bands, spin-polarised): 30 s on 16 vCPUs (AMD EPYC).", "Together these used 62 vCPU-minutes."]}}